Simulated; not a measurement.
{"material": "amorphous SiO₂/largely crystalline HfO₂ with an oxide layer of 75% La and 25% Ga", "family": "dipole layers between amorphous silica and largely crystalline hafnia", "design": {"dopant": "La", "codopant": "Ga", "share": 25}, "added_cations_1e14_per_cm2": {"Ga": 1.81, "La": 5.44}, "method": "Learned potentials made this structure. NEP89 quenched the two films, and PET-MAD relaxed them, and then, with every mass set to 25 u, melted the middle of the stack at 5000 K, held it at 3200 K for 4.5 ps, cooled it to 1400 K in 9 ps and then to 100 K, and relaxed it. r²SCAN at 500 eV (PAW, Γ point, dipole correction) then relaxed it for up to 12 steps, towards 0.12 eV/Å. Atoms tagged 0 stayed where the potentials put them, and those tagged 2 moved as one body. The undoped stacks' and crystalline oxides' values were calculated beforehand in the DFT code, with the same PAW files. A threshold shift is the vacuum step of a blank, which is the same stack with a layer of HfO₂, less this stack's.", "check_against_measurements": "This method missed its check: for six elements, differences between mean shifts were 0.32 V off, where 0.25 was allowed and predicting no change gives 0.44. That supports a large change's direction, and not its size. The other quantities are unchecked. No measured shift was compared for Ga.", "limits": "There is no silicon channel, gate metal or fixed charge, and the layer was put at the interface by hand. The potentials have no explicit long-range electrostatics. PET-MAD's energies favour large dipoles more than r²SCAN's do, so it probably exaggerates differences between layers. The slab's free faces can set its gap. The melt's height is fixed by an assumed volume for each oxide, which the added thickness mostly repeats.", "note": "This is one small glass. Its step scatters from glass to glass by 0.6 to 1.2 V, depending on the layer, so only the mean of many is a prediction. A state's shares are as the DFT code divides it among the atoms, and another division would give other shares.", "zero_of_the_shifts": "The blank only adds HfO₂ to HfO₂, which should shift nothing, yet its vacuum step lies 0.26 ± 0.05 V from that of the stack with no layer, for an unknown cause. So the zero of these shifts is unsure by about that much, and those from the blank were mostly more negative than the measured ones.", "threshold_shift_of_all_cells_V": {"mean": -0.557, "standard_error": 0.062, "cells": 128, "mean_from_the_stack_with_no_layer": -0.292}, "r2SCAN": {"vacuum_step_hafnia_less_silica_eV": -0.207, "slab_gap_eV": 3.798, "highest_filled_state_shares": {"O": 0.94, "Si": 0.02, "Hf": 0.01, "La": 0.03, "Ga": 0.0}, "lowest_empty_state_shares": {"O": 0.65, "Si": 0.33, "Hf": 0.0, "La": 0.02, "Ga": 0.0}, "threshold_shift_V": -1.453, "largest_force_left_eV_per_angstrom": 0.076, "dopants": {"Ga": {"effective_coordination_number": 3.91, "oxygen_bond_angstrom": 1.844, "share_of_its_oxygens_on_Si": 0.12, "share_of_its_oxygens_on_Hf": 0.5}, "La": {"effective_coordination_number": 5.74, "oxygen_bond_angstrom": 2.443, "share_of_its_oxygens_on_Si": 0.35, "share_of_its_oxygens_on_Hf": 0.62}}, "Si_O_Si_bridges": 42, "oxygens_on_one_Si": 11, "O_O_bonds": 0}, "structure_from_the_learned_potentials": {"cell_angstrom": [10.5, 10.5, 29.0], "elements": "O O O O O O Si O O O O Si O Si O O O O O O Si Si O O O Si O O Si Si O O Si O O O Si Si O O O Si O Si O Si O O O O O Si Si Si O O Si Si O Si O Si O Si O O O Si O O O Si O Hf Hf O O Hf O Hf Hf O O Hf O O Hf O O O O O Hf Hf Hf O O O O O O Hf O Hf O O O Hf O Hf O Hf Hf Hf O O Hf O O O O O O Hf O O O O O O O O Hf O O O Hf Hf O O Hf Hf O O O O O O O O La La O Ga O La La O O La La O Ga O", "tags": "01110010100100101010101110010100001011001011010001100111001001001101110112221122112222222111111122212222122211122111112121111222112112212122211111111111111111111111", "positions_angstrom": [[5.513, 0.102, 5.446], [10.087, 0.686, 9.884], [10.471, 6.134, 12.048], [6.014, 6.994, 10.402], [1.048, 9.253, 6.21], [4.401, 6.578, 8.334], [4.315, 3.243, 9.469], [0.268, 1.223, 5.405], [5.815, 10.225, 12.651], [9.171, 1.807, 7.391], [7.974, 6.078, 5.277], [6.052, 3.53, 12.883], [6.774, 4.021, 6.255], [9.333, 6.546, 8.018], [0.044, 0.164, 12.396], [2.059, 8.61, 8.523], [1.373, 8.246, 13.996], [5.366, 3.629, 8.337], [9.391, 6.503, 9.62], [2.837, 3.448, 8.896], [5.085, 7.704, 9.304], [8.251, 4.642, 6.055], [5.779, 4.948, 12.066], [9.523, 8.494, 11.248], [7.297, 3.945, 13.888], [6.03, 10.327, 8.46], [4.247, 4.987, 6.292], [6.237, 0.357, 9.982], [10.263, 1.562, 8.543], [2.432, 8.582, 10.086], [8.074, 7.434, 7.464], [4.642, 2.486, 6.038], [9.298, 1.867, 5.771], [9.106, 3.44, 5.333], [1.117, 1.776, 17.378], [2.879, 0.58, 5.945], [6.592, 0.643, 11.591], [1.555, 5.974, 11.781], [4.71, 0.629, 7.919], [7.489, 8.835, 5.35], [4.802, 3.053, 13.801], [4.408, 0.924, 6.329], [1.967, 7.246, 10.852], [0.776, 0.565, 11.015], [7.22, 0.104, 7.406], [6.359, 6.473, 11.931], [5.75, 8.758, 8.223], [9.016, 5.047, 7.444], [2.831, 7.26, 6.389], [1.555, 2.026, 11.053], [1.884, 9.946, 10.721], [1.318, 0.357, 6.325], [1.547, 7.996, 7.116], [1.557, 3.294, 9.961], [2.48, 5.69, 13.049], [1.622, 4.595, 10.874], [7.268, 7.373, 6.03], [4.265, 6.544, 6.712], [8.163, 0.254, 11.681], [5.257, 3.793, 6.724], [1.049, 0.831, 7.862], [9.207, 9.69, 12.3], [5.643, 7.14, 6.07], [7.098, 10.354, 5.794], [4.425, 2.857, 10.937], [4.04, 8.584, 10.174], [0.276, 7.023, 7.398], [0.769, 8.521, 15.458], [8.631, 9.132, 13.672], [0.249, 3.051, 9.054], [8.124, 0.929, 5.133], [9.325, 6.887, 11.201], [5.749, 3.728, 16.513], [0.485, 1.911, 23.436], [0.486, 7.166, 23.435], [5.738, 3.064, 23.858], [9.551, 1.918, 19.339], [5.77, 3.513, 18.62], [9.24, 8.315, 23.859], [9.237, 9.751, 22.331], [0.538, 0.653, 19.675], [9.122, 10.053, 20.174], [2.231, 8.313, 23.861], [7.485, 7.167, 23.44], [7.485, 0.661, 21.85], [3.985, 0.661, 21.848], [2.236, 4.5, 22.338], [5.736, 8.315, 23.867], [9.236, 5.873, 23.808], [2.195, 1.937, 19.756], [7.366, 2.329, 18.283], [2.434, 9.918, 20.191], [2.498, 8.792, 18.355], [0.47, 5.782, 19.747], [7.401, 0.752, 19.689], [6.937, 7.613, 18.705], [7.489, 3.388, 22.043], [3.986, 5.913, 21.853], [0.489, 5.904, 21.855], [7.025, 10.197, 17.969], [0.487, 3.378, 22.046], [3.985, 7.164, 23.439], [5.733, 0.623, 23.805], [2.235, 9.748, 22.33], [0.659, 9.66, 18.364], [0.486, 8.628, 22.036], [2.239, 5.871, 23.809], [5.737, 4.504, 22.334], [6.688, 2.235, 12.051], [4.08, 0.836, 19.726], [0.509, 4.432, 18.237], [5.735, 9.752, 22.336], [9.24, 4.502, 22.337], [5.718, 8.74, 17.488], [4.284, 7.587, 18.508], [9.198, 4.646, 20.194], [2.238, 3.228, 18.148], [5.723, 10.062, 20.245], [2.234, 3.06, 23.866], [2.867, 1.107, 14.86], [3.986, 3.386, 22.049], [1.978, 7.117, 19.434], [5.718, 5.051, 20.12], [3.8, 6.061, 19.73], [2.278, 4.69, 20.21], [9.235, 0.621, 23.803], [3.987, 8.635, 22.05], [0.485, 0.654, 21.852], [7.529, 4.926, 18.176], [8.866, 3.613, 16.22], [7.485, 5.914, 21.855], [5.708, 2.106, 20.106], [6.707, 9.251, 14.332], [9.236, 3.063, 23.863], [5.734, 5.873, 23.808], [2.176, 8.352, 16.401], [7.486, 1.917, 23.432], [7.679, 6.174, 19.754], [7.485, 8.635, 22.049], [2.234, 0.618, 23.802], [3.985, 1.913, 23.434], [9.088, 3.498, 18.179], [4.061, 10.117, 18.007], [9.483, 7.058, 19.326], [10.155, 7.548, 16.1], [4.849, 6.252, 15.621], [4.983, 9.307, 15.532], [2.734, 3.717, 16.05], [7.148, 8.064, 16.051], [7.039, 0.6, 15.041], [8.697, 2.119, 14.462], [9.058, 8.778, 17.671], [5.907, 7.438, 13.154], [1.202, 1.092, 15.651], [7.978, 6.399, 11.913], [4.875, 1.35, 15.829], [3.537, 7.702, 14.288], [4.165, 2.238, 18.102], [3.904, 4.782, 18.201], [2.464, 3.172, 13.62], [7.281, 5.477, 15.717], [0.183, 10.061, 15.665], [4.19, 4.749, 16.289], [0.459, 2.326, 14.45]]}, "structure_after_r2SCAN": {"cell_angstrom": [10.5, 10.5, 29.0], "elements": "O O O O O O Si O O O O Si O Si O O O O O O Si Si O O O Si O O Si Si O O Si O O O Si Si O O O Si O Si O Si O O O O O Si Si Si O O Si Si O Si O Si O Si O O O Si O O O Si O Hf Hf O O Hf O Hf Hf O O Hf O O Hf O O O O O Hf Hf Hf O O O O O O Hf O Hf O O O Hf O Hf O Hf Hf Hf O O Hf O O O O O O Hf O O O O O O O O Hf O O O Hf Hf O O Hf Hf O O O O O O O O La La O Ga O La La O O La La O Ga O", "tags": "01110010100100101010101110010100001011001011010001100111001001001101110112221122112222222111111122212222122211122111112121111222112112212122211111111111111111111111", "positions_angstrom": [[5.513, 0.102, 5.446], [10.078, 0.664, 9.864], [10.515, 6.137, 12.05], [6.156, 7.01, 10.259], [1.048, 9.253, 6.21], [4.401, 6.578, 8.334], [4.313, 3.234, 9.464], [0.268, 1.223, 5.405], [5.71, 10.313, 12.554], [9.171, 1.807, 7.391], [7.974, 6.078, 5.277], [6.142, 3.581, 12.684], [6.774, 4.021, 6.255], [9.333, 6.546, 8.018], [0.04, 0.138, 12.342], [2.059, 8.61, 8.523], [1.457, 8.241, 13.636], [5.366, 3.629, 8.337], [9.441, 6.439, 9.603], [2.837, 3.448, 8.896], [5.108, 7.698, 9.284], [8.251, 4.642, 6.055], [5.795, 4.972, 11.841], [9.569, 8.484, 11.103], [7.419, 4.042, 13.588], [6.03, 10.327, 8.46], [4.247, 4.987, 6.292], [6.281, 0.373, 9.941], [10.263, 1.562, 8.543], [2.45, 8.547, 10.075], [8.074, 7.434, 7.464], [4.642, 2.486, 6.038], [9.298, 1.867, 5.771], [9.106, 3.44, 5.333], [1.242, 1.812, 17.08], [2.879, 0.58, 5.945], [6.595, 0.667, 11.54], [1.592, 5.969, 11.763], [4.71, 0.629, 7.919], [7.489, 8.835, 5.35], [4.927, 3.098, 13.628], [4.408, 0.924, 6.329], [1.97, 7.176, 10.748], [0.791, 0.524, 10.974], [7.22, 0.104, 7.406], [6.439, 6.475, 11.782], [5.75, 8.758, 8.223], [9.016, 5.047, 7.444], [2.831, 7.26, 6.389], [1.572, 1.979, 10.976], [1.909, 9.911, 10.711], [1.318, 0.357, 6.325], [1.547, 7.996, 7.116], [1.547, 3.28, 9.94], [2.594, 5.677, 12.956], [1.604, 4.544, 10.896], [7.268, 7.373, 6.03], [4.265, 6.544, 6.712], [8.137, 0.173, 11.71], [5.257, 3.793, 6.724], [1.049, 0.831, 7.862], [9.251, 9.617, 12.226], [5.643, 7.14, 6.07], [7.098, 10.354, 5.794], [4.389, 2.803, 10.921], [4.061, 8.527, 10.197], [0.276, 7.023, 7.398], [0.859, 8.495, 15.104], [8.73, 8.922, 13.543], [0.237, 3.054, 9.037], [8.124, 0.929, 5.133], [9.39, 6.873, 11.166], [5.956, 3.765, 16.155], [0.679, 1.977, 23.015], [0.68, 7.232, 23.013], [5.932, 3.13, 23.437], [9.703, 1.995, 18.979], [5.958, 3.591, 18.231], [9.434, 8.382, 23.438], [9.431, 9.817, 21.909], [0.726, 0.743, 19.246], [9.321, 10.125, 19.755], [2.425, 8.38, 23.439], [7.679, 7.233, 23.018], [7.679, 0.728, 21.429], [4.179, 0.728, 21.427], [2.43, 4.566, 21.916], [5.93, 8.381, 23.446], [9.43, 5.939, 23.387], [2.386, 2.013, 19.391], [7.569, 2.446, 17.903], [2.616, 9.985, 19.782], [2.665, 8.857, 17.981], [0.667, 5.854, 19.332], [7.632, 0.874, 19.287], [7.124, 7.747, 18.451], [7.683, 3.454, 21.622], [4.18, 5.979, 21.431], [0.683, 5.97, 21.434], [7.265, 10.34, 17.58], [0.681, 3.445, 21.624], [4.179, 7.23, 23.018], [5.927, 0.69, 23.383], [2.429, 9.815, 21.908], [0.846, 9.727, 17.971], [0.68, 8.694, 21.615], [2.433, 5.937, 23.388], [5.931, 4.57, 21.912], [6.767, 2.276, 11.857], [4.267, 0.921, 19.339], [0.703, 4.513, 17.824], [5.929, 9.818, 21.914], [9.434, 4.568, 21.916], [5.904, 8.877, 17.279], [4.462, 7.674, 18.148], [9.399, 4.71, 19.781], [2.412, 3.305, 17.79], [5.907, 10.113, 19.793], [2.428, 3.127, 23.445], [2.971, 1.048, 14.558], [4.18, 3.453, 21.627], [2.168, 7.181, 19.04], [5.908, 5.125, 19.709], [3.99, 6.118, 19.315], [2.468, 4.743, 19.782], [9.429, 0.687, 23.382], [4.181, 8.701, 21.629], [0.679, 0.721, 21.43], [7.725, 5.038, 17.771], [9.068, 3.727, 15.849], [7.679, 5.98, 21.434], [5.908, 2.181, 19.719], [6.803, 9.287, 14.118], [9.43, 3.129, 23.442], [5.928, 5.939, 23.386], [2.275, 8.349, 16.043], [7.68, 1.984, 23.011], [7.878, 6.25, 19.366], [7.679, 8.702, 21.627], [2.428, 0.685, 23.38], [4.179, 1.98, 23.012], [9.283, 3.593, 17.803], [4.206, 10.215, 17.622], [9.677, 7.116, 18.92], [10.254, 7.513, 15.745], [5.011, 6.231, 15.201], [5.121, 9.347, 15.301], [2.915, 3.675, 15.713], [7.259, 8.109, 15.815], [7.21, 0.639, 14.722], [8.825, 2.207, 14.144], [9.229, 8.853, 17.323], [5.998, 7.512, 12.929], [1.317, 1.07, 15.362], [8.046, 6.355, 11.853], [4.983, 1.362, 15.528], [3.666, 7.754, 14.051], [4.344, 2.319, 17.746], [4.079, 4.862, 17.778], [2.59, 3.138, 13.327], [7.498, 5.618, 15.38], [0.284, 10.043, 15.336], [4.386, 4.716, 15.86], [0.591, 2.312, 14.152]]}, "run_times": ["melt and quench of 2 cells with the learned potential PET-MAD, 64 runs (164 atoms): 2,234 to 7,259 s each on 4 vCPUs (AMD EPYC, Intel Xeon).", "r²SCAN relaxation, 128 runs (164 atoms): 120 to 1,363 s each on 16 vCPUs (AMD EPYC, Intel Xeon).", "HSE06 single point, 4 runs (164 atoms): 431 to 812 s each on 16 vCPUs (AMD EPYC, Intel Xeon)."]}